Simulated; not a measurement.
{"formula": "Ba2PtAu3Sn4", "space_group": "P-4m2", "property": "relaxed structure and formation energy", "method": {"name": "r²SCAN", "program": "dft", "known_error": "On alloys and other crystals with few anions or none in our tests, it missed measured formation enthalpies by 0.05 eV per atom and volumes by 1.5% on average. Its competing phases and elements may have used any of our builds. Put on one zero, their energies agreed within 0.13 meV per atom in nine of ten, but about one magnetic run in fifty ended in another state."}, "notes": ["A learned potential took the relaxation's first steps, and DFT finished it. No distortion of lower symmetry was looked for, except any that an order of spins or orbitals brings, so the crystal may be unstable against one.", "The values with spin–orbit coupling rest on a further run, with no atom moved. All the others leave it out.", "The hull is built from a list of measured and predicted phases of these elements, in the same method. Most of those were relaxed by a learned potential and then loosely by DFT, which in a few left the potential's cell as it was.", "In our tests the cohesive energies of 22 transition metals missed by 0.4 eV per atom on average, and a compound carries its elements' errors in proportion.", "The states at the Fermi level are averaged over about 0.1 eV.", "A label such as Au1 counts that element's sites, in the structure's order.", "The formation energy is relative to bcc Ba, fcc Pt, fcc Au and grey Sn.", "Our list of phases has no other structure of this formula, so none was compared.", "r²SCAN puts grey tin, the reference for Sn, about 0.1 eV per atom too far below white tin, the metal (against the real difference in Mehl et al., arXiv:2010.07168). So a metal's formation energy can be about 0.1 eV too high for each Sn atom, as our fit to measured intermetallics also finds, with a wide scatter. That changes its energy above the hull only where elemental Sn is a competing phase."], "structure": {"cell": {"a": 4.833, "c": 11.075}, "sites": [["Ba", "2g", 0, 0.5, 0.2422], ["Pt", "1a", 0, 0, 0], ["Au", "1b", 0.5, 0.5, 0], ["Au", "2g", 0, 0.5, 0.6335], ["Sn", "1c", 0.5, 0.5, 0.5], ["Sn", "1d", 0, 0, 0.5], ["Sn", "2g", 0, 0.5, 0.8843]], "relaxed_in": "r²SCAN", "before_relaxation": {"source": "a calculated one from the Alexandria database", "space_group": "P-4m2", "cell": {"a": 4.89, "c": 11.138}, "sites": [["Ba", "2g", 0, 0.5, 0.24], ["Pt", "1a", 0, 0, 0], ["Au", "1b", 0.5, 0.5, 0], ["Au", "2g", 0, 0.5, 0.635], ["Sn", "1c", 0.5, 0.5, 0.5], ["Sn", "1d", 0, 0, 0.5], ["Sn", "2g", 0, 0.5, 0.885]]}}, "values": {"formation_energy_eV_per_atom": -0.676, "energy_above_hull_meV_per_atom": 33, "cohesive_energy_eV_per_atom": 3.98, "band_gap_eV": 0.0, "states_at_fermi_level_per_eV_per_atom": 0.47, "unenhanced_sommerfeld_coefficient_mJ_per_K2_per_mol_of_atoms": 1.11, "density_g_per_cm3": 9.86, "volume_Å3_per_atom": 25.87, "magnetic_order": "none", "formation_energy_with_spin_orbit_eV_per_atom": -0.676, "band_gap_with_spin_orbit_eV": 0.0, "states_at_fermi_level_with_spin_orbit_per_eV_per_atom": 0.48, "dimensions_of_bonding": 3, "is_polar": false, "nearest_neighbours_Å": {"Au–Sn": 2.74, "Pt–Sn": 2.74, "Ba–Pt": 3.61}, "neighbours": {"Ba": "2 Pt at 3.61 Å, 6 Au (2 at 3.61 and 4 at 3.68 Å) and 9 Sn (4 at 3.69, 4 at 3.74 and 1 at 3.96 Å)", "Pt": "4 Sn at 2.74 Å, 4 Au at 3.42 Å and 4 Ba at 3.61 Å", "Au1": "4 Sn at 2.74 Å, 4 Pt at 3.42 Å and 4 Ba at 3.61 Å", "Au2": "5 Sn (1 at 2.78 and 4 at 2.83 Å) and 4 Ba at 3.68 Å", "Sn1 and Sn2": "4 Au at 2.83 Å, 4 Sn at 3.42 Å and 4 Ba at 3.74 Å [distorted cuboctahedron]", "Sn3": "2 Pt at 2.74 Å, 3 Au (2 at 2.74 and 1 at 2.78 Å) and 5 Ba (4 at 3.69 and 1 at 3.96 Å)"}, "lowest_mixture_of_other_formulas": [{"formula": "BaAu2Sn2", "space_group": "P4/nmm", "share_of_atoms": 0.5, "formation_energy_eV_per_atom": -0.641}, {"formula": "BaPtAuSn2", "space_group": "P4/nmm", "share_of_atoms": 0.5, "formation_energy_eV_per_atom": -0.776, "structure_is_from": "OQMD"}], "energy_above_that_mixture_meV_per_atom": 33}, "notes_on_the_results": {"notes": ["No lower state came from starting with parallel spins."]}, "run_times": {"relaxation_and_ground_state": ["The learned potential PET-MAD, first guess at the structure, which DFT may not use (10 atoms): 14 s on 4 vCPUs (AMD EPYC).", "r²SCAN single point, 5 runs (10 atoms): from 11 s (128 k-points, light settings) to 25 s (384 k-points) on 4 vCPUs, summing to 89 s.", "r²SCAN relaxation (10 atoms, 144 k-points, 5 steps): 13 s on 16 vCPUs (AMD EPYC).", "r²SCAN single point with band energies (10 atoms, 192 k-points, bands at 101 k-points): 14 s on 16 vCPUs (AMD EPYC).", "r²SCAN single point with density of states (10 atoms, 72 k-points, 576-point k-mesh for the density of states): 31 s on 4 vCPUs (Intel Xeon).", "r²SCAN+SOC single point with density of states (10 atoms, 72 k-points, 576-point k-mesh for the density of states): 36 s on 16 vCPUs (AMD EPYC).", "Together these used 26 vCPU-minutes."]}}